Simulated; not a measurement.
{"formula": "CrRh8", "space_group": "I4/mmm", "property": "optical response and colour of a metal", "method": {"name": "r²SCAN", "program": "dft", "known_error": "In our tests on 21 metals, its reflectance near 633 nm missed the measured one by 4 percentage points in the median, but by 19 to 28 in copper, TiN and AuAl₂, and in an earlier test by 38 in VN."}, "notes": ["The spectrum is that of independent particles, without local fields or spin–orbit coupling. The free electrons' damping isn't calculated, but taken as 0.1 eV. The transitions between bands are smeared by 0.1 eV, and their lifetimes, which would smooth peaks and dips, are left out.", "A reflectance is a flat surface's at normal incidence, and the colour is that of its mirror reflection in daylight. They and ε are means over polarisations. The film is free-standing and has that mean ε, and the sunlight is AM1.5G. The sphere is far smaller than the wavelength, and a value for a range is a mean over photon energy. The dip is the lowest clear local minimum from 390 to 750 nm, and its place is only rough.", "These are the figures of the magnetic order that is given, and can change much with that order. The plasma energy and colour can be far off if the moments are false.", "The lowest plasmon is taken as the first energy at which ε₁ rises through zero with an ε₂ under 2, or under 5 if that zero is sharp. The strongest peak of energy loss can lie far higher. Over 8 eV ε₁ often grazes zero, so the plasmon can be many eV wide, and another zero could have counted. Its energy hasn't been tested against measurement.", "The remaining notes are on the crystal's structure and ground state.", "r²SCAN puts the magnetic metals Cr, Fe and Co too low in energy beside many of their compounds, so one that has been made can seem unstable, most of all where that element is among its competing phases.", "r²SCAN can give a metal moments that are too large, or that the real one lacks, and can choose the wrong order."], "values": {"unscreened_plasma_energy_of_free_electrons_eV": 7.12, "least_unscreened_plasma_energy_over_polarisations_eV": 7.02, "polarisation_of_plasmon_and_onset": "none, as they are those of the mean ε", "lowest_plasmon_eV": 9.31, "interband_onset_eV": null, "reflectance_percent": {"450 nm": 74, "550 nm": 75, "633 nm": 79, "650 nm": 79}, "permittivity_at_633_nm": {"ε1": -30, "ε2": 33}, "dip_in_reflectance": {"wavelength_nm": 480, "reflectance_percent": 73}, "interband_ε2": {"0.5 eV": 145, "0.75 eV": 95, "1 eV": 65, "1.25 eV": 55, "1.5 eV": 49, "2 eV": 30, "3 eV": 19, "5 eV": 4.5}, "plasmonic_quality_−ε1/ε2_at_633_nm": 0.9, "colour_CIELAB": {"L*": 90, "a*": 2, "b*": 1, "C*": 2}, "sunlight_absorbed_by_an_opaque_piece_percent": 20, "daylight_through_a_10_nm_film_percent": 11, "width_of_hyperbolic_range_eV": 0.0, "absorption_of_a_small_sphere_in_water_um2_per_um3": {"400 to 700 nm": 7.2, "700 to 1350 nm": 1.8}, "mean_interband_ε2_from_800_to_2500_nm": 76}, "structure": {"cell": {"a": 8.054, "c": 3.789}, "sites": [["Cr", "2a", 0, 0, 0], ["Rh", "8h", 0.3359, 0.3359, 0], ["Rh", "8i", 0.3311, 0, 0]], "relaxed_in": "r²SCAN", "starting_structure": "a calculated one, made by putting other elements into a structure from the Materials Project or the Crystallography Open Database and relaxing it with the learned potential PET-OMat"}, "ground_state": {"method": "r²SCAN", "program": "dft", "energy_above_hull_meV_per_atom": 3, "magnetic_order": "ferrimagnetic"}, "notes_on_the_results": {"notes": ["The free electrons' plasma energy is 7.12 eV (7.0 across c and 7.3 along c). With the transitions between bands, the lowest plasmon lies at 9.31 eV, where the mean ε₁ rises through zero and ε₂, with the free electrons' part, is 1.1.", "The mean ε₂ of the transitions between bands is already over 1 at 0.3 eV, the lowest energy that is looked at, so no onset is given. A clear window, in which it stays under 1 just above the plasmon, is looked for only where the plasmon lies under 5 eV.", "The absorption of a small sphere of it in water has no strong, clear peak between 0.5 and 5 eV, but rises to 76 μm² per μm³ by 5 eV. The sphere's plasmon needs ε₁ near −3.5 and a small ε₂."]}, "run_times": {"this_property": ["r²SCAN single point with independent-particle optics (9 atoms, 648 k-points, 84 empty bands, spin-polarised): 22 min on 16 vCPUs (AMD EPYC)."]}}